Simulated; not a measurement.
{"material": "amorphous Zr₀.₇La₀.₃O₁.₈₅ on GaN", "family": "amorphous insulators on GaN and silicon carbide", "design": {"channel": "GaN", "host": "Zr", "guest": "La", "share": 0.3, "nitrogen": 0}, "what": "one cell of amorphous Zr₀.₇La₀.₃O₁.₈₅", "formula": "La10Zr24O63", "method": "Quenched from the melt with the learned potential PET-MAD, which also gave the vibrations, and relaxed with its cell in r²SCAN (our DFT code). The gap with vibrations is from one snapshot, so its difference from the gap at rest is noisy. A gap is at Γ. It passes over one filled level for every 20 anions, and up to as many empty ones that are spread over fewer than ten atoms. The optical permittivity is from r²SCAN in VASP.", "check_against_measurements": {"summary": "Barriers for holes were compared with 18 photoemission values from three groups, mostly of simple oxides on GaN. A change of insulator within one group's values was 0.63 eV off, against 1.03 eV for predicting no change, but among the metal oxides alone it was hardly better than predicting no change. Barriers for electrons failed the same check (1.6 eV off, no better than no change), and oxynitrides, the interface's own dipole and the other properties are unchecked.", "properties": {"barrier for holes": {"bar": "missed, with an error in a change of 0.63 eV, where 0.5 was allowed and predicting no change gives 1.03", "least_change_taken_as_resolved": "0.65 eV"}}, "failed": {"barrier for electrons": "an error in a change of 1.63 eV, against a bar of 0.50 and 1.60 for predicting no change"}}, "known_limit": "Against 12 measured cases on GaN and SiC, ten of this method's conduction edges were within about 0.8 eV, as often high as low. MgO's was about 3 eV too low, and that of an oxide of Al and Ti 1.5 eV too high. So a change in the barrier for electrons between insulators was no better than predicting none.", "caveats": ["By our own rule, a cell is partly crystallised if its cations' strongest Bragg peak is over half a perfect crystal's. Glassy ones have 0.15 to 0.4 of it, and some lie between.", "The hybrid's gaps of these glasses can miss those of real films by about 2 eV either way. Silica's is 9.9 eV against a measured 8.9 (Afanas'ev and Stesmans, 2000), and MgO's barriers on GaN are 2.3 eV for holes and 0.1 for electrons, against a measured 1.2 and 2.8 (Supardan and colleagues, 2019)."], "quench_ps": 13.8, "partly_crystallised": false, "density_g_cm3": 5.472, "optical_permittivity_zz": 4.357, "gap_ev": {"r2scan": 4.337, "hse06": 5.405, "dielectric_dependent_pbe0": 5.975, "dielectric_dependent_pbe0_with_vibrations": 5.365}, "cations": {"La": {"anions_around": 7.3, "median_bond_angstrom": 2.508}, "Zr": {"anions_around": 6.208, "median_bond_angstrom": 2.112}}, "largest_force_left_ev_angstrom": 0.04, "structure_from_learned_potential": {"lattice_angstrom": [[11.202, 0.0, 0.0], [0.0, 11.202, 0.0], [0.0, 0.0, 11.202]], "sites_fractional": [["O", 0.7281, 0.8468, 0.1855], ["O", 0.4219, 0.46, 0.9608], ["O", 0.1244, 0.6433, 0.7912], ["O", 0.1107, 0.5486, 0.2849], ["La", 0.1349, 0.307, 0.0549], ["O", 0.3359, 0.7189, 0.9123], ["O", 0.938, 0.6149, 0.4637], ["La", 0.6279, 0.3556, 0.3757], ["Zr", 0.9374, 0.4791, 0.3317], ["O", 0.6105, 0.1823, 0.5094], ["O", 0.9236, 0.3169, 0.9605], ["La", 0.1, 0.9965, 0.0862], ["O", 0.2324, 0.8164, 0.4239], ["O", 0.8661, 0.3308, 0.7378], ["O", 0.457, 0.7307, 0.525], ["La", 0.3927, 0.157, 0.5639], ["O", 0.3043, 0.0384, 0.3702], ["O", 0.7818, 0.0344, 0.3526], ["Zr", 0.1333, 0.9728, 0.455], ["Zr", 0.6634, 0.0077, 0.179], ["O", 0.2881, 0.8089, 0.6933], ["O", 0.0487, 0.4546, 0.6332], ["Zr", 0.5022, 0.3581, 0.0862], ["O", 0.4558, 0.2236, 0.9565], ["Zr", 0.4071, 0.8484, 0.3925], ["Zr", 0.9726, 0.3088, 0.5803], ["Zr", 0.2582, 0.5482, 0.9069], ["O", 0.9199, 0.4638, 0.1533], ["La", 0.7341, 0.6214, 0.1402], ["O", 0.7569, 0.543, 0.343], ["O", 0.2758, 0.1104, 0.1034], ["O", 0.2737, 0.6058, 0.1038], ["O", 0.248, 0.976, 0.9031], ["La", 0.9419, 0.5077, 0.8263], ["Zr", 0.4062, 0.0422, 0.9716], ["Zr", 0.4179, 0.7289, 0.0793], ["Zr", 0.4455, 0.5531, 0.6094], ["O", 0.0893, 0.5183, 0.9887], ["Zr", 0.3692, 0.1712, 0.2574], ["O", 0.8133, 0.3005, 0.2948], ["O", 0.0161, 0.1725, 0.7059], ["Zr", 0.1583, 0.0777, 0.7689], ["Zr", 0.6527, 0.014, 0.4835], ["Zr", 0.6681, 0.6537, 0.8442], ["Zr", 0.762, 0.6122, 0.5223], ["O", 0.5358, 0.1978, 0.198], ["O", 0.9301, 0.6963, 0.1984], ["O", 0.673, 0.4756, 0.7902], ["O", 0.3107, 0.1791, 0.7609], ["O", 0.7406, 0.7873, 0.4947], ["O", 0.6681, 0.8315, 0.7958], ["O", 0.8413, 0.008, 0.8626], ["O", 0.5957, 0.018, 0.0053], ["O", 0.4914, 0.3348, 0.6702], ["O", 0.68, 0.3922, 0.0684], ["Zr", 0.662, 0.0147, 0.8341], ["La", 0.3241, 0.5071, 0.2983], ["O", 0.2122, 0.0464, 0.5977], ["O", 0.3925, 0.2846, 0.3972], ["Zr", 0.9308, 0.1535, 0.3257], ["O", 0.0135, 0.8529, 0.5221], ["O", 0.3223, 0.3315, 0.1697], ["O", 0.0307, 0.9815, 0.2924], ["O", 0.0075, 0.1231, 0.4806], ["O", 0.8162, 0.648, 0.6956], ["O", 0.0124, 0.3343, 0.4018], ["O", 0.5758, 0.6767, 0.0076], ["O", 0.7272, 0.0019, 0.6431], ["O", 0.4038, 0.9023, 0.0864], ["O", 0.6061, 0.5038, 0.5386], ["O", 0.7988, 0.3728, 0.5347], ["O", 0.1115, 0.7889, 0.0261], ["O", 0.5454, 0.9729, 0.3238], ["O", 0.303, 0.5431, 0.5019], ["O", 0.5158, 0.6655, 0.7344], ["O", 0.427, 0.7229, 0.2645], ["La", 0.8837, 0.8295, 0.3425], ["Zr", 0.8986, 0.1802, 0.8436], ["O", 0.2186, 0.365, 0.8801], ["O", 0.018, 0.1948, 0.1765], ["O", 0.8144, 0.6291, 0.9468], ["Zr", 0.6839, 0.3396, 0.6838], ["O", 0.0638, 0.9158, 0.77], ["Zr", 0.8246, 0.3027, 0.1107], ["Zr", 0.1839, 0.8067, 0.8477], ["Zr", 0.078, 0.6326, 0.1241], ["La", 0.8725, 0.8627, 0.6893], ["O", 0.7937, 0.1247, 0.1264], ["O", 0.476, 0.9869, 0.8013], ["O", 0.338, 0.5023, 0.7453], ["O", 0.4837, 0.9557, 0.5489], ["La", 0.134, 0.6503, 0.5615], ["O", 0.5193, 0.4693, 0.2295], ["O", 0.0644, 0.1314, 0.9287], ["Zr", 0.4599, 0.833, 0.6895], ["Zr", 0.3876, 0.3309, 0.8213], ["O", 0.6984, 0.1937, 0.801]]}, "structure_after_r2scan": {"lattice_angstrom": [[11.155, -0.13, -0.111], [-0.13, 10.805, 0.094], [-0.111, 0.094, 11.551]], "sites_fractional": [["O", 0.7144, 0.8437, 0.1984], ["O", 0.4248, 0.4638, 0.9557], ["O", 0.1236, 0.641, 0.7935], ["O", 0.1084, 0.5469, 0.2788], ["La", 0.1484, 0.2942, 0.0549], ["O", 0.3375, 0.7161, 0.9211], ["O", 0.9444, 0.6168, 0.4559], ["La", 0.6282, 0.3664, 0.3646], ["Zr", 0.9373, 0.4799, 0.332], ["O", 0.6205, 0.1991, 0.5197], ["O", 0.9116, 0.3167, 0.9557], ["La", 0.0864, 0.9804, 0.0887], ["O", 0.2273, 0.8149, 0.4359], ["O", 0.8613, 0.3242, 0.7259], ["O", 0.4554, 0.7295, 0.5284], ["La", 0.3914, 0.1623, 0.5598], ["O", 0.3001, 0.0401, 0.3828], ["O", 0.7756, 0.0389, 0.3571], ["Zr", 0.1291, 0.978, 0.4618], ["Zr", 0.6527, 0.0111, 0.1833], ["O", 0.2909, 0.8095, 0.6987], ["O", 0.0564, 0.4508, 0.6342], ["Zr", 0.4998, 0.3625, 0.0867], ["O", 0.4494, 0.221, 0.9624], ["Zr", 0.3997, 0.8466, 0.3978], ["Zr", 0.9725, 0.3066, 0.5788], ["Zr", 0.2524, 0.5415, 0.9021], ["O", 0.9186, 0.4822, 0.1514], ["La", 0.7434, 0.6317, 0.1329], ["O", 0.7591, 0.5594, 0.3367], ["O", 0.2729, 0.0893, 0.1186], ["O", 0.2684, 0.5904, 0.1017], ["O", 0.2497, 0.9811, 0.9063], ["La", 0.9347, 0.5082, 0.822], ["Zr", 0.4124, 0.0334, 0.9755], ["Zr", 0.4195, 0.7113, 0.0858], ["Zr", 0.4423, 0.5408, 0.6087], ["O", 0.0861, 0.5066, 0.9822], ["Zr", 0.3792, 0.155, 0.2598], ["O", 0.8161, 0.3124, 0.2924], ["O", 0.0188, 0.1751, 0.71], ["Zr", 0.1626, 0.0852, 0.7714], ["Zr", 0.6567, 0.0203, 0.4912], ["Zr", 0.6564, 0.6458, 0.8487], ["Zr", 0.7675, 0.6082, 0.521], ["O", 0.5429, 0.1974, 0.1932], ["O", 0.9443, 0.7287, 0.1826], ["O", 0.6764, 0.4721, 0.7818], ["O", 0.3239, 0.1755, 0.7543], ["O", 0.7427, 0.7926, 0.4979], ["O", 0.6627, 0.8253, 0.7857], ["O", 0.8403, 0.0029, 0.8671], ["O", 0.606, 0.0226, 0.0048], ["O", 0.4864, 0.3452, 0.666], ["O", 0.6806, 0.3956, 0.0761], ["Zr", 0.661, 0.012, 0.8377], ["La", 0.3179, 0.5001, 0.3018], ["O", 0.205, 0.0569, 0.6005], ["O", 0.4072, 0.2849, 0.3874], ["Zr", 0.9303, 0.1582, 0.3264], ["O", 0.0116, 0.8523, 0.5265], ["O", 0.3286, 0.3215, 0.1705], ["O", 0.0297, 0.9905, 0.2964], ["O", 0.9951, 0.1207, 0.4858], ["O", 0.8349, 0.6449, 0.6821], ["O", 0.016, 0.3333, 0.4041], ["O", 0.5771, 0.6721, 0.0059], ["O", 0.733, 0.0107, 0.6439], ["O", 0.427, 0.8934, 0.0906], ["O", 0.6059, 0.5018, 0.532], ["O", 0.8063, 0.392, 0.5279], ["O", 0.1167, 0.784, 0.0186], ["O", 0.5287, 0.991, 0.326], ["O", 0.3009, 0.5323, 0.5012], ["O", 0.5091, 0.6551, 0.734], ["O", 0.404, 0.7234, 0.2695], ["La", 0.881, 0.8279, 0.3447], ["Zr", 0.9, 0.1783, 0.8417], ["O", 0.2233, 0.3495, 0.8796], ["O", 0.0095, 0.2151, 0.1775], ["O", 0.8137, 0.6355, 0.9363], ["Zr", 0.6825, 0.3359, 0.6681], ["O", 0.0682, 0.9168, 0.7689], ["Zr", 0.8303, 0.3055, 0.1101], ["Zr", 0.1893, 0.8082, 0.8491], ["Zr", 0.0732, 0.6223, 0.1185], ["La", 0.8745, 0.8627, 0.6868], ["O", 0.7942, 0.123, 0.1395], ["O", 0.4756, 0.9764, 0.8119], ["O", 0.3285, 0.4986, 0.7431], ["O", 0.4883, 0.9623, 0.5533], ["La", 0.1373, 0.65, 0.5698], ["O", 0.5128, 0.4894, 0.216], ["O", 0.062, 0.1272, 0.9306], ["Zr", 0.4647, 0.8303, 0.6898], ["Zr", 0.3938, 0.3308, 0.8206], ["O", 0.687, 0.1933, 0.7956]]}, "run_times": ["r²SCAN and HSE06 on the channel's crystal in our DFT code (4 atoms): 11 s on 16 vCPUs (Intel Xeon).", "melt, quench and vibrations of the glass with PET-MAD, 6 runs (97 atoms): 1,274 to 2,112 s each on 4 vCPUs (AMD EPYC, Intel Xeon).", "r²SCAN relaxation of the glass in our DFT code, 6 runs (97 atoms): 145 to 419 s each on 16 vCPUs (AMD EPYC).", "levels of the glass in our DFT code, once with HSE06 and twice with dielectric-dependent PBE0, 6 runs (97 atoms): 240 to 477 s each on 16 vCPUs (AMD EPYC, Intel Xeon).", "melt and quench of the insulator on the channel with PET-MAD, 10 runs (274 atoms): 848 to 3,714 s each on 16 vCPUs (AMD EPYC).", "r²SCAN relaxation of the stack in our DFT code, 10 runs (364 atoms): 398 to 712 s each on 16 vCPUs (Intel Xeon)."]}